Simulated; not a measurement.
{"formula": "C7H5Cl2FN2O3", "space_group": "P-1", "property": "electric field gradients and quadrupole couplings", "method": {"name": "r²SCAN+rVV10", "program": "dft", "known_error": "In our tests on 74 crystals, 83 quadrupole couplings of various elements lay typically 10% from the measured ones, and within 25% four times in five, though small ones can be far off."}, "notes": ["The gradients are for atoms at rest. Vzz is the tensor's principal value of largest size. A coupling is the size of eQVzz/h, for the isotope's tabulated quadrupole moment Q (Stone, IAEA, INDC(NDS)-0833, 2021). A site's number counts its element's sites in the structure's order.", "Our tests had no ²H, and no ¹⁴N in a molecule. Where water or a CH₃, NH₃ or NH₄ group turns, a measured coupling is an average, and can be far smaller.", "The remaining notes are on the crystal's structure and ground state.", "In a crystal of molecules, the gap in r²SCAN+rVV10 was typically 35 to 45% narrower than by G₀W₀ in our tests."], "caution": "Some of these results are doubtful; see the notes after them.", "structure": {"cell": {"a": 6.928, "b": 7.521, "c": 8.856, "alpha": 87.72, "beta": 80.5, "gamma": 72.69}, "sites": [["C", "2i", 0.0615, 0.2612, 0.3807], ["C", "2i", 0.1653, 0.4236, 0.1638], ["C", "2i", 0.1769, 0.5909, 0.0957], ["C", "2i", 0.2607, 0.1438, 0.4254], ["C", "2i", 0.2692, 0.592, 0.9424], ["C", "2i", 0.3207, 0.2631, 0.9459], ["C", "2i", 0.3412, 0.4184, 0.8651], ["H", "2i", 0.0079, 0.1798, 0.3066], ["H", "2i", 0.0513, 0.6998, 0.5155], ["H", "2i", 0.2526, 0.8653, 0.9359], ["H", "2i", 0.3924, 0.7399, 0.7769], ["H", "2i", 0.3745, 0.9287, 0.5387], ["O", "2i", 0.0772, 0.4305, 0.3116], ["O", "2i", 0.2402, -0.0014, 0.5053], ["O", "2i", 0.4223, 0.1829, 0.3928], ["N", "2i", 0.2363, 0.2612, 0.0898], ["N", "2i", 0.284, 0.75, 0.8707], ["Cl", "2i", 0.0788, 0.7982, 0.1966], ["Cl", "2i", 0.4461, 0.4064, 0.6745], ["F", "2i", 0.3924, 0.0975, 0.8743]], "relaxed_in": "r²SCAN+rVV10", "starting_structure": "a measured one from the Crystallography Open Database"}, "values": {"sites": {"C1": {"Vzz_1e21_V_per_m2": 4.34, "asymmetry": 0.37}, "C2": {"Vzz_1e21_V_per_m2": -2.2, "asymmetry": 0.14}, "C3": {"Vzz_1e21_V_per_m2": 3.76, "asymmetry": 0.13}, "C4": {"Vzz_1e21_V_per_m2": 4.06, "asymmetry": 0.77}, "C5": {"Vzz_1e21_V_per_m2": 2.45, "asymmetry": 0.69}, "C6": {"Vzz_1e21_V_per_m2": 3.06, "asymmetry": 0.97}, "C7": {"Vzz_1e21_V_per_m2": 3.56, "asymmetry": 0.1}, "H1": {"Vzz_1e21_V_per_m2": 2.64, "asymmetry": 0.1, "isotope": "2H", "quadrupole_coupling_size_MHz": 0.183, "highest_NQR_line_MHz": 0.141}, "H2": {"Vzz_1e21_V_per_m2": 2.65, "asymmetry": 0.09, "isotope": "2H", "quadrupole_coupling_size_MHz": 0.183, "highest_NQR_line_MHz": 0.142}, "H3": {"Vzz_1e21_V_per_m2": 3.65, "asymmetry": 0.16, "isotope": "2H", "quadrupole_coupling_size_MHz": 0.252, "highest_NQR_line_MHz": 0.199}, "H4": {"Vzz_1e21_V_per_m2": 3.42, "asymmetry": 0.17, "isotope": "2H", "quadrupole_coupling_size_MHz": 0.236, "highest_NQR_line_MHz": 0.187}, "H5": {"Vzz_1e21_V_per_m2": 2.43, "asymmetry": 0.17, "isotope": "2H", "quadrupole_coupling_size_MHz": 0.168, "highest_NQR_line_MHz": 0.133}, "O1": {"Vzz_1e21_V_per_m2": 17.7, "asymmetry": 0.6, "isotope": "17O", "quadrupole_coupling_size_MHz": 11.0, "highest_NQR_line_MHz": 3.1}, "O2": {"Vzz_1e21_V_per_m2": 12.5, "asymmetry": 0.22, "isotope": "17O", "quadrupole_coupling_size_MHz": 7.76, "highest_NQR_line_MHz": 2.31}, "O3": {"Vzz_1e21_V_per_m2": -12.7, "asymmetry": 0.41, "isotope": "17O", "quadrupole_coupling_size_MHz": 7.89, "highest_NQR_line_MHz": 2.3}, "N1": {"Vzz_1e21_V_per_m2": -6.73, "asymmetry": 0.55, "isotope": "14N", "quadrupole_coupling_size_MHz": 3.33, "highest_NQR_line_MHz": 2.95}, "N2": {"Vzz_1e21_V_per_m2": -7.92, "asymmetry": 0.33, "isotope": "14N", "quadrupole_coupling_size_MHz": 3.91, "highest_NQR_line_MHz": 3.26}, "Cl1": {"Vzz_1e21_V_per_m2": 36.2, "asymmetry": 0.07, "Vzz_axis": "towards a neighbouring C", "isotope": "35Cl", "quadrupole_coupling_size_MHz": 71.5, "highest_NQR_line_MHz": 35.8}, "Cl2": {"Vzz_1e21_V_per_m2": 37.0, "asymmetry": 0.06, "Vzz_axis": "towards a neighbouring C", "isotope": "35Cl", "quadrupole_coupling_size_MHz": 73.2, "highest_NQR_line_MHz": 36.6}, "F": {"Vzz_1e21_V_per_m2": 26.9, "asymmetry": 0.19}}}, "ground_state": {"method": "r²SCAN+rVV10", "program": "dft", "energy_above_hull_meV_per_atom": 223, "magnetic_order": "none"}, "notes_on_the_results": {"notes": ["By Löwdin's projections, Cl1's p orbital along the axis of Vzz holds 1.26 electrons, and the two across it 1.93 each on average; Cl2's p orbital along the axis of Vzz holds 1.25 electrons, and the two across it 1.94 each on average. These counts move charge from anions to cations, so they compare only between sites with like neighbours, and to about 0.03 electron. In our tests such counts followed large changes of a gradient, but not always those of about 10%.", "Where the asymmetry is near 1, Vzz's sign and axis say little."]}, "run_times": {"this_property": ["r²SCAN+rVV10 single point with electric field gradients (40 atoms, 100 k-points): 21 s on 16 vCPUs (AMD EPYC).", "r²SCAN+rVV10 single point (40 atoms, 100 k-points): 32 s on 16 vCPUs (AMD EPYC).", "Together these used 14 vCPU-minutes."]}}